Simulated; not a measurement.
{"formula": "Al2MoO6", "space_group": "P4_2/mnm", "property": "Seebeck coefficient against doping and temperature", "of": {"carriers": "holes"}, "method": {"name": "Boltzmann equation at a constant relaxation time, on r²SCAN's bands with spin–orbit coupling", "program": "The DFT code and BoltzTraP2 26.3.1", "known_error": "In our only tests with gaps over 1 eV in r²SCAN, on three oxides and TiCoSb, whose gaps reach 2.2 eV, it fell short of all 14 measured coefficients, typically by a third. Our checks add no k-points between the lines that a note describes, so a value can occasionally be off by several times what they show, above all where many bands cross near an edge, as in a supercell."}, "notes": ["Each mass is that of one parabolic band with as many holes and the same conductivity or Seebeck coefficient. Those are of the holes alone, and count the undoped crystal's own among them.", "The values without an axis are for grains of all orientations side by side.", "While one sign of carrier conducts, the coefficient depends on how the relaxation time changes with energy, and not on its length. The second set of values has scattering in proportion to the density of states, which in doped crystals missed measurements by more, nearly always falling short, and sometimes had the wrong sign.", "The highest power factor is sought among the dopings of 10¹⁷ to 10²¹ per cm³ that give the coefficient the carriers' own sign, and leave the Fermi level within 0.5 eV of the gap.", "Doping only moves the Fermi level in the static crystal's bands, which is crude at 10²¹ per cm³. Phonon drag and polarons are left out, and whether the crystal can be so doped or so heated isn't calculated.", "The remaining notes are on the crystal's structure and ground state.", "The gap in r²SCAN is typically 20 to 30% too narrow, by our tests."], "caution": "Some of these results are doubtful; see the notes after them.", "values": {"net_doping_per_cm3": [1e+18, 1e+19, 1e+20, 1e+21], "seebeck_coefficient_microvolt_per_K": {"300 K": [565, 367, 180, 50], "600 K": [653, 455, 261, 96], "900 K": [681, 507, 311, 133]}, "seebeck_coefficient_with_scattering_by_density_of_states_microvolt_per_K": {"300 K": [521, 325, 142, 29], "600 K": [607, 409, 216, 59], "900 K": [625, 456, 261, 86]}, "seebeck_coefficient_by_axis_microvolt_per_K": {"a": {"300 K": [564, 367, 179, 50], "600 K": [652, 454, 260, 95], "900 K": [692, 506, 310, 133]}, "c": {"300 K": [null, null, 181, null], "600 K": [655, 457, 263, 96], "900 K": [649, 508, 313, 135]}}, "conductivity_over_relaxation_time_1e18_per_ohm_m_s": {"300 K": [0.016, 0.16, 1.6, 16], "600 K": [0.016, 0.16, 1.6, 15], "900 K": [0.016, 0.15, 1.5, 14]}, "conductivity_over_relaxation_time_by_axis_1e18_per_ohm_m_s": {"a": {"300 K": [0.019, 0.19, 1.9, 17], "600 K": [0.018, 0.18, 1.8, 17], "900 K": [0.018, 0.17, 1.7, 16]}, "c": {"300 K": [null, null, 1.2, 12], "600 K": [0.012, 0.12, 1.2, 11], "900 K": [0.012, 0.12, 1.2, 11]}}, "undoped_seebeck_coefficient_microvolt_per_K": {"600 K": -177, "900 K": -82}, "undoped_seebeck_coefficient_with_scattering_by_density_of_states_microvolt_per_K": {"600 K": -365, "900 K": -186}, "undoped_seebeck_coefficient_by_axis_microvolt_per_K": {"a": {"600 K": 248, "900 K": 233}, "c": {"600 K": -661, "900 K": -446}}, "undoped_conductivity_over_relaxation_time_1e18_per_ohm_m_s": {"600 K": 4e-05, "900 K": 0.0036}, "undoped_conductivity_over_relaxation_time_by_axis_1e18_per_ohm_m_s": {"a": {"600 K": 3.2e-05, "900 K": 0.0029}, "c": {"600 K": 5.6e-05, "900 K": 0.005}}, "undoped_carriers_of_each_sign_per_cm3": {"600 K": 1000000000000000.0, "900 K": 1e+17}, "fermi_level_below_the_valence_band_top_eV": {"300 K": [-0.1, -0.04, 0.03, 0.2], "600 K": [-0.26, -0.14, -0.02, 0.19], "900 K": [-0.44, -0.27, -0.08, 0.17]}, "conductivity_mass_in_electron_masses": {"300 K": [1.7, 1.7, 1.7, 1.8], "600 K": [1.8, 1.8, 1.8, 1.9], "900 K": [1.8, 1.8, 1.8, 2.0]}, "seebeck_mass_in_electron_masses": {"300 K": [1.7, 1.7, 1.7, 1.7], "600 K": [1.7, 1.7, 1.7, 1.7], "900 K": [1.7, 1.7, 1.7, 1.7]}, "highest_power_factor_over_relaxation_time_1e10_W_per_m_K2_s": {"300 K": 5.6, "600 K": 15, "900 K": 26}, "doping_at_that_power_factor_per_cm3": {"300 K": 2e+20, "600 K": 5e+20, "900 K": 9e+20}, "seebeck_coefficient_at_that_power_factor_microvolt_per_K": {"300 K": 136, "600 K": 141, "900 K": 143}, "gap_of_these_bands_eV": 1.22}, "structure": {"cell": {"a": 4.487, "c": 8.572}, "sites": [["Al", "4e", 0, 0, 0.336], ["Mo", "2a", 0, 0, 0], ["O", "4f", 0.305, 0.305, 0], ["O", "8j", 0.3019, 0.3019, 0.3338]], "relaxed_in": "r²SCAN", "starting_structure": "a calculated one from the Alexandria database"}, "ground_state": {"method": "r²SCAN", "program": "dft", "energy_above_hull_meV_per_atom": 60, "magnetic_order": "none"}, "notes_on_the_results": {"notes": ["The undoped crystal's own electrons and holes change the coefficient by 10 μV/K or more up to 10¹⁸ per cm³ at 900 K, and the second set's often at heavier doping and lower temperature too. Those values hang on the gap, and on giving electrons and holes the same relaxation time. r²SCAN usually makes a gap too narrow. HSE06 gives these bands a gap of 2.21 eV.", "The bands have a gap of 1.22 eV, against a gap of 1.22 eV without spin–orbit coupling.", "Within 0.3 eV of their top, the valence bands have maxima at Γ (one valley).", "The sums count the calculated bands' states within 1.2 eV of the band edges, with BoltzTraP2's limit on the Fermi function's argument (fd._FD_XMAX) set to 60. For the second set, our script finds the mean squared velocity at each energy in bins of 0.005 meV, on up to eight randomly shifted k-meshes.", "BoltzTraP2 interpolated the bands from 246 k-points that symmetry leaves distinct, and misses further points near the edges by about 1 meV. The crystal's lattice planes lie up to 8.6 Å apart, so each k-point near a band edge was put on a line of 12 across the zone, at right angles to those planes. As a check, the sums were repeated with lines of half as many, and with a Fourier series that is smoother from one line to the next, each time with other random shifts. That changes the given tables of Seebeck coefficients and conductivities by 5% or less, with a coefficient's size taken as at least 86 μV/K and at most 500. Any that it changes by over 5%, or doesn't give, is null, as is an axis's coefficient wherever its conductivity is. So is any mass or power factor that rests on one, or itself changes by over 10%, or whose best doping isn't settled.", "The undoped values hang on the gap, and the coefficient above all on the assumption that electrons and holes have the same relaxation time. At 600 K they hold only for a perfect crystal, since a real one's defects can outnumber so few carriers. At 300 K so few carriers cross the gap that they aren't given."]}, "run_times": {"this_property": ["r²SCAN+SOC single point with band energies, 3 runs (18 atoms, 75 k-points): from 20 s (bands at 28 k-points) to 53 s (bands at 55 k-points) on 4 vCPUs, summing to 1.8 min.", "r²SCAN+SOC single point with band energies (18 atoms, 75 k-points, bands at 165 k-points): 50 s on 16 vCPUs (Intel Xeon).", "BoltzTraP2, band interpolation and Boltzmann transport, 3 runs (18 atoms, 10 bands): from 11 s (169 irreducible k-points) to 14 s (246 irreducible k-points) on 4 vCPUs (AMD EPYC), summing to 38 s.", "BoltzTraP2, band interpolation and search for valleys (18 atoms, 10 bands, 87 irreducible k-points): 2 s on 4 vCPUs (Intel Xeon).", "Together these used 23 vCPU-minutes."]}}